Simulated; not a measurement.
{"formula": "C30H32N6NiO4P2S4", "space_group": "P-1", "property": "band gap", "method": {"name": "HSE06, without phonons or spin–orbit coupling", "program": "dft", "known_error": "In our tests on 44 magnetic insulators of 3d metals, HSE06 missed the measured gap, mostly an edge of absorption, by 0.7 eV on average, and was usually too wide."}, "notes": ["HSE06 can hold up moments and open a false gap in a compound that is really a metal, as many with one d electron or a mixed valence are.", "Coordinates of k are in the reciprocal axes of the conventional cell.", "The remaining notes are on the crystal's structure and ground state.", "r²SCAN+rVV10 can choose the wrong magnetic order, or give one to a crystal that really has none."], "caution": "The crystal's structure or ground state is in some doubt; see the notes after the results.", "structure": {"cell": {"a": 6.817, "b": 10.503, "c": 12.785, "alpha": 67.28, "beta": 86.05, "gamma": 88.33}, "sites": [["N", "2i", 0.1093, 0.5778, 0.4051], ["N", "2i", 0.1652, 0.1665, 0.8782], ["N", "2i", 0.1987, 0.5058, 0.497], ["H", "2i", 0.0469, 0.5007, 0.8406], ["H", "2i", 0.0729, 0.7626, 0.2188], ["H", "2i", 0.1011, 0.9446, 0.4003], ["H", "2i", 0.0597, 0.2113, 0.4159], ["H", "2i", 0.0986, 0.3603, 0.0516], ["H", "2i", 0.148, 0.4447, 0.2529], ["H", "2i", 0.1965, 0.5507, 0.1076], ["H", "2i", 0.2881, 0.3018, 0.1484], ["H", "2i", 0.2986, 0.809, 0.619], ["H", "2i", 0.3218, 0.659, 0.5847], ["H", "2i", 0.3429, 0.6453, 0.7273], ["H", "2i", 0.3712, 0.7164, 0.191], ["H", "2i", 0.3861, 0.8578, 0.4299], ["H", "2i", 0.4212, 0.1112, 0.9621], ["H", "2i", 0.4565, 0.9831, 0.7491], ["H", "2i", 0.4789, 0.4319, 0.6289], ["Ni", "1a", 0, 0, 0], ["C", "2i", 0.0556, 0.0745, 0.5924], ["C", "2i", 0.0825, 0.2509, 0.7848], ["C", "2i", 0.0882, 0.429, 0.5905], ["C", "2i", 0.1065, 0.4657, 0.1669], ["C", "2i", 0.1369, 0.34, 0.1384], ["C", "2i", 0.1431, 0.1625, 0.4905], ["C", "2i", 0.1674, 0.0075, 0.6865], ["C", "2i", 0.1888, 0.3476, 0.6925], ["C", "2i", 0.346, 0.1863, 0.4809], ["C", "2i", 0.3584, 0.1801, 0.8849], ["C", "2i", 0.373, 0.7098, 0.6381], ["C", "2i", 0.3684, 0.0327, 0.6766], ["C", "2i", 0.3904, 0.3601, 0.6996], ["C", "2i", 0.4582, 0.1222, 0.5747], ["C", "2i", 0.4739, 0.2767, 0.7988], ["P", "2i", 0.0446, 0.8948, 0.8172], ["O", "2i", 0.0091, 0.2316, 0.2167], ["O", "2i", 0.4191, 0.2724, 0.3777], ["S", "2i", 0.2005, 0.0157, 0.1483], ["S", "2i", 0.2173, 0.8373, 0.9476]], "relaxed_in": "r²SCAN+rVV10", "starting_structure": "a measured one from the Crystallography Open Database"}, "values": {"band_gap_eV": 1.68, "gap_type": "direct", "valence_top_at": "Γ", "conduction_bottom_at": "Γ", "least_direct_gap_eV": 1.68}, "ground_state": {"method": "r²SCAN+rVV10", "program": "dft", "energy_above_hull_meV_per_atom": 262, "band_gap_eV": 0.6, "magnetic_order": "ferromagnetic", "kind_of_order_is_decided_in_this_method": false}, "notes_on_the_results": {"notes": ["Both edges belong to the majority spin.", "The conduction bands are as low at the zone-boundary point k = (0, 0.5, 0), to within 0.01 eV.", "The remaining notes are on the crystal's structure and ground state.", "The magnetic order is undecided, since the lowest states are too close to rank with confidence.", "The gap depends on the order: in r²SCAN+rVV10 and on the same k-points, another state, with opposed spins and no net moment, has a gap that is 0.05 eV wider."]}, "run_times": {"this_property": ["HSE06 single point with band energies (79 atoms, 12 k-points, bands at 6 k-points, spin-polarised): 79 s on 32 vCPUs (AMD EPYC)."]}}